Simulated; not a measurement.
{"formula": "MgGa4", "space_group": "Imma", "property": "electric field gradients and quadrupole couplings", "method": {"name": "r²SCAN", "program": "dft", "known_error": "In our tests on 74 crystals, 83 quadrupole couplings of various elements lay typically 10% from the measured ones, and within 25% four times in five, though small ones can be far off."}, "notes": ["The gradients are for atoms at rest. Vzz is the tensor's principal value of largest size. A coupling is the size of eQVzz/h, for the isotope's tabulated quadrupole moment Q (Stone, IAEA, INDC(NDS)-0833, 2021). A site's number counts its element's sites in the structure's order."], "caution": "Some of these results are doubtful; see the notes after them.", "structure": {"cell": {"a": 4.029, "b": 5.666, "c": 15.774}, "sites": [["Mg", "4e", 0, 0.25, 0.3985], ["Ga", "4a", 0, 0, 0], ["Ga", "4e", 0, 0.25, 0.595], ["Ga", "8h", 0, 0.0072, 0.8063]], "relaxed_in": "r²SCAN", "starting_structure": "a calculated one from the Alexandria database"}, "values": {"sites": {"Mg": {"Vzz_1e21_V_per_m2": 0.7, "asymmetry": 0.55, "isotope": "25Mg", "quadrupole_coupling_size_MHz": 3.38, "highest_NQR_line_MHz": 0.962}, "Ga1": {"Vzz_1e21_V_per_m2": 2.39, "asymmetry": 0.08, "Vzz_axis": "at 64° to its shortest bond (to Ga)", "isotope": "69Ga", "quadrupole_coupling_size_MHz": 9.9, "highest_NQR_line_MHz": 4.95}, "Ga2": {"Vzz_1e21_V_per_m2": -3.33, "asymmetry": 0.66, "Vzz_axis": "along b (towards a neighbouring Mg)", "isotope": "69Ga", "quadrupole_coupling_size_MHz": 13.8, "highest_NQR_line_MHz": 7.37}, "Ga3": {"Vzz_1e21_V_per_m2": 2.26, "asymmetry": 0.76, "Vzz_axis": "at 50° to its shortest bond (to Ga)", "isotope": "69Ga", "quadrupole_coupling_size_MHz": 9.35, "highest_NQR_line_MHz": 5.11}}}, "ground_state": {"method": "r²SCAN", "program": "dft", "energy_above_hull_meV_per_atom": 97, "magnetic_order": "none"}, "notes_on_the_results": {"notes": ["By Löwdin's projections, Ga1's p orbital along the axis of Vzz holds 0.63 electrons, and the two across it 0.78 each on average; Ga2's p orbital along the axis of Vzz holds 0.81 electrons, and the two across it 0.64 each on average; Ga3's p orbital along the axis of Vzz holds 0.65 electrons, and the two across it 0.72 each on average. These counts move charge from anions to cations, so they compare only between sites with like neighbours, and to about 0.03 electron. In our tests an imbalance of under 0.2 electron followed the gradient poorly.", "At Mg, a coarser mesh of k-points may change the gradient by up to a quarter, or by 0.04 × 10²¹ V/m² where it is small."]}, "run_times": {"this_property": ["r²SCAN single point with electric field gradients, 2 runs (10 atoms): 16 s (1,024 k-points) and 28 s (2,560 k-points) on 16 vCPUs (AMD EPYC).", "r²SCAN single point (10 atoms, 480 k-points): 17 s on 4 vCPUs (AMD EPYC).", "Together these used 13 vCPU-minutes."]}}